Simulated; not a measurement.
{"formula": "NaLi2CeI6", "space_group": "R3", "property": "band gap", "method": {"name": "HSE06, without phonons or spin–orbit coupling", "program": "dft", "known_error": "We have no test on such magnets, and in our tests on 44 magnetic insulators of 3d metals HSE06 missed the measured gap by 0.7 eV on average."}, "notes": ["The least direct gap is taken within one spin.", "Spin–orbit coupling, which is left out, may narrow this gap.", "In our tests on 207 iodides, it took 0.2 eV off the gap in the median, and up to 0.5.", "Coordinates of k are in the reciprocal axes of the conventional cell.", "The remaining notes are on the crystal's structure and ground state.", "r²SCAN+U can choose the wrong magnetic order, or give one to a crystal that really has none."], "caution": "The crystal's structure or ground state is in some doubt; see the notes after the results.", "structure": {"cell": {"a": 7.742, "c": 21.355}, "sites": [["Na", "3a", 0, 0, 0], ["Li", "3a", 0, 0, 0.1907], ["Li", "3a", 0, 0, 0.6934], ["Ce", "3a", 0, 0, 0.5059], ["I", "9b", 0.0231, 0.3398, 0.766], ["I", "9b", 0.033, 0.6948, 0.2663]], "relaxed_in": "r²SCAN+U (U = 1 eV on Ce)", "starting_structure": "a calculated one from the Alexandria database"}, "values": {"band_gap_eV": 4.13, "gap_type": "between opposite spins", "valence_top_at": "Γ", "conduction_bottom_at": "zone-boundary point k = (0.5, 0, 0.5)", "least_direct_gap_eV": 4.17, "least_direct_gap_at": "Γ", "band_gap_with_spin_orbit_eV": null, "sizes_of_the_largest_moments_within_atomic_spheres_μB": {"Ce": 1.01}}, "ground_state": {"method": "r²SCAN+U", "program": "dft", "energy_above_hull_meV_per_atom": 27, "band_gap_eV": 2.11, "band_gap_with_spin_orbit_eV": 2.03, "magnetic_order": "ferromagnetic", "kind_of_order_is_decided_in_this_method": false}, "notes_on_the_results": {"notes": ["The valence top is in the minority spin, and the conduction bottom in the other.", "HSE06 with spin–orbit coupling isn't set up here for magnets. The change that the coupling makes in r²SCAN+U would leave a gap of 4.05 eV, but what it does to this partly filled shell there needn't hold in HSE06.", "The remaining notes are on the crystal's structure and ground state.", "The competing phase LiI in space group P6_3mc has its ions in tetrahedra, and isn't the usual form, which is rock salt.", "The magnetic order is undecided, since the lowest states are too close to rank with confidence. The spins lie 7.7 Å or more apart and hardly couple, so they would be paramagnetic at all but the lowest temperatures."]}, "run_times": {"this_property": ["HSE06 single point with band energies (10 atoms, 25 k-points, bands at 3 k-points, spin-polarised): 15 min on 16 vCPUs (Intel Xeon)."]}}